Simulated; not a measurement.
{"formula": "FePd7", "space_group": "Fm-3m", "property": "magnetic ground state among collinear orders", "method": {"name": "r²SCAN", "program": "dft", "known_error": "On metals of V to Ni other than oxides and halides in our tests, it told rightly whether a magnet has a net moment or is an antiferromagnet in 82 of 96, made strong magnets' net moments 14% too large on average, and gave moments to 13 of 22 that have no magnetic order. Its competing phases and elements may have used any of our builds. Put on one zero, their energies agreed within 0.13 meV per atom in nine of ten, but about one magnetic run in fifty ended in another state."}, "notes": ["The moments are spins alone, and a site's is that within a sphere whose radius is about 0.4 of its atom's shortest bond.", "A label such as Pd1 counts that element's sites, in the structure's order.", "Moments that are too large can reverse the polarisation's sign, as they do in iron.", "r²SCAN puts the magnetic metals Cr, Fe and Co too low in energy beside many of their compounds, so one that has been made can seem unstable, most of all where that element is among its competing phases.", "In our tests r²SCAN made most magnetic metals' net moments too large, a few by over half. A weak moment can be several times too large, and even a large one may not be real."], "caution": "Some of these results are doubtful; see the notes after them.", "values": {"magnetic_order": "ferromagnetic", "kind_of_order_is_decided_in_this_method": true, "net_moment_μB_per_formula_unit": 6.01, "magnetisation_T": 0.6, "site_moments_μB": {"Fe": 3.62, "Pd1": 0.33, "Pd2": 0.38}, "spin_polarisation_at_fermi_level_percent": -76, "list_of_orders": [{"order": "parallel spins", "energy_meV_per_magnetic_atom": 0}, {"order": "spins opposed in 1/4 of the Fe–Fe pairs at 5.50 Å", "energy_meV_per_magnetic_atom": 75}, {"order": "spins opposed in 2/3 of the Fe–Fe pairs at 5.50 Å", "energy_meV_per_magnetic_atom": 98}, {"order": "spins opposed in half of the Fe–Fe pairs at 5.50 Å", "energy_meV_per_magnetic_atom": 108}]}, "structure": {"cell": {"a": 7.773}, "sites": [["Fe", "4a", 0, 0, 0], ["Pd", "4b", 0.5, 0.5, 0.5], ["Pd", "24d", 0, 0.25, 0.25]], "relaxed_in": "r²SCAN", "starting_structure": "a calculated one from the Open Quantum Materials Database"}, "ground_state": {"method": "r²SCAN", "program": "dft", "energy_above_hull_meV_per_atom": 38}, "notes_on_the_results": {"notes": ["By their coarse meshes of k-points, the list's energies can be several meV off.", "The polarisation is averaged over about 0.1 eV, and is negative since it favours the minority spin.", "Another structure of this formula, one from Alexandria in space group I4/mmm, lies 35 meV per atom below the crystal.", "This is the lowest state found from six collinear starts. The list's distances and energies, per Fe, are from rougher runs with fewer k-points, on the structure relaxed from parallel spins. With the two compared states relaxed and with the full k-points, the best other state (spins opposed in 2/3 of the pairs at 5.50 Å) lies 74 meV per Fe higher. The list leaves out the state without moments, which lies at +2611."]}}